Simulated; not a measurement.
{"material": "amorphous Ga₀.₅Ge₀.₅O₁.₅N₀.₁₇ on 4H-SiC", "family": "amorphous insulators on GaN and silicon carbide", "design": {"channel": "4H-SiC", "host": "Ge", "guest": "Ga", "share": 0.5, "nitrogen": 0.1}, "what": "one cell of amorphous Ga₀.₅Ge₀.₅O₁.₅N₀.₁₇", "formula": "Ga22Ge22N8O65", "method": "Quenched from the melt with the learned potential PET-MAD, which also gave the vibrations, and relaxed with its cell in r²SCAN (our DFT code). The gap with vibrations is from one snapshot, so its difference from the gap at rest is noisy. A gap is at Γ. It passes over one filled level for every 20 anions, and up to as many empty ones that are spread over fewer than ten atoms. The optical permittivity is from r²SCAN in VASP.", "check_against_measurements": {"summary": "Barriers for holes were compared with 18 photoemission values from three groups, mostly of simple oxides on GaN. A change of insulator within one group's values was 0.63 eV off, against 1.03 eV for predicting no change, but among the metal oxides alone it was hardly better than predicting no change. Barriers for electrons failed the same check (1.6 eV off, no better than no change), and oxynitrides, the interface's own dipole and the other properties are unchecked.", "properties": {"barrier for holes": {"bar": "missed, with an error in a change of 0.63 eV, where 0.5 was allowed and predicting no change gives 1.03", "least_change_taken_as_resolved": "0.65 eV"}}, "failed": {"barrier for electrons": "an error in a change of 1.63 eV, against a bar of 0.50 and 1.60 for predicting no change"}}, "caveats": ["By our own rule, a cell is partly crystallised if its cations' strongest Bragg peak is over half a perfect crystal's. Glassy ones have 0.15 to 0.4 of it, and some lie between.", "The hybrid's gaps of these glasses can miss those of real films by about 2 eV either way. Silica's is 9.9 eV against a measured 8.9 (Afanas'ev and Stesmans, 2000), and MgO's barriers on GaN are 2.3 eV for holes and 0.1 for electrons, against a measured 1.2 and 2.8 (Supardan and colleagues, 2019)."], "caution": "Some of these results are doubtful; see the notes after them.", "quench_ps": 14.1, "partly_crystallised": false, "density_g_cm3": 3.801, "optical_permittivity_zz": 2.814, "gap_ev": {"r2scan": 2.544, "hse06": 3.606, "dielectric_dependent_pbe0": 5.361, "dielectric_dependent_pbe0_with_vibrations": 5.277}, "cations": {"Ga": {"anions_around": 4.182, "median_bond_angstrom": 1.881}, "Ge": {"anions_around": 4.0, "median_bond_angstrom": 1.758}}, "largest_force_left_ev_angstrom": 0.048, "structure_from_learned_potential": {"lattice_angstrom": [[12.228, 0.0, 0.0], [0.0, 12.228, 0.0], [0.0, 0.0, 12.228]], "sites_fractional": [["N", 0.2187, 0.0251, 0.126], ["O", 0.922, 0.1706, 0.8671], ["N", 0.7268, 0.2734, 0.9533], ["O", 0.5492, 0.798, 0.2988], ["N", 0.0367, 0.4846, 0.6163], ["O", 0.2626, 0.1641, 0.3397], ["O", 0.8427, 0.6026, 0.6587], ["Ge", 0.9686, 0.215, 0.3133], ["O", 0.5791, 0.392, 0.44], ["O", 0.2574, 0.46, 0.5824], ["O", 0.4429, 0.9504, 0.1305], ["N", 0.7419, 0.6779, 0.862], ["O", 0.7506, 0.3074, 0.7222], ["O", 0.8166, 0.4663, 0.8086], ["Ga", 0.2705, 0.8202, 0.6218], ["O", 0.7679, 0.7906, 0.3353], ["Ge", 0.9201, 0.0367, 0.9258], ["Ga", 0.475, 0.2844, 0.727], ["O", 0.4414, 0.5694, 0.5358], ["Ge", 0.4886, 0.8777, 0.5632], ["O", 0.8353, 0.1482, 0.6005], ["Ge", 0.307, 0.2983, 0.3585], ["Ge", 0.6173, 0.5982, 0.8145], ["Ga", 0.4321, 0.8769, 0.2645], ["Ge", 0.5646, 0.2561, 0.4697], ["O", 0.5852, 0.2074, 0.2207], ["Ga", 0.2609, 0.7736, 0.3921], ["O", 0.9793, 0.3482, 0.3842], ["O", 0.8821, 0.9683, 0.2225], ["Ga", 0.3182, 0.0923, 0.2166], ["Ga", 0.1177, 0.3946, 0.5156], ["Ga", 0.3147, 0.939, 0.0408], ["O", 0.5776, 0.2334, 0.6185], ["O", 0.8369, 0.2089, 0.2651], ["Ge", 0.0568, 0.4717, 0.7625], ["O", 0.5283, 0.3902, 0.0559], ["Ga", 0.0379, 0.845, 0.5109], ["O", 0.2025, 0.9018, 0.7368], ["N", 0.5008, 0.251, 0.8691], ["O", 0.6885, 0.6073, 0.0844], ["Ge", 0.6418, 0.4901, 0.3508], ["O", 0.7725, 0.4421, 0.3089], ["Ga", 0.3746, 0.0792, 0.4576], ["N", 0.6519, 0.6114, 0.4277], ["O", 0.1132, 0.2694, 0.5967], ["Ga", 0.0672, 0.222, 0.8617], ["O", 0.4998, 0.6762, 0.8259], ["O", 0.7877, 0.0251, 0.9807], ["O", 0.1839, 0.8548, 0.4994], ["Ge", 0.3054, 0.5977, 0.5452], ["Ga", 0.556, 0.5428, 0.0968], ["Ga", 0.761, 0.4557, 0.6595], ["Ga", 0.5005, 0.3251, 0.1883], ["O", 0.3777, 0.8104, 0.4951], ["O", 0.263, 0.675, 0.657], ["O", 0.0008, 0.5899, 0.8304], ["O", 0.6049, 0.4788, 0.8892], ["Ge", 0.8587, 0.6054, 0.808], ["O", 0.0051, 0.7346, 0.6021], ["O", 0.4124, 0.17, 0.1096], ["Ga", 0.5407, 0.0722, 0.1392], ["Ge", 0.7147, 0.1794, 0.6697], ["O", 0.3371, 0.0411, 0.9052], ["O", 0.5597, 0.4726, 0.2348], ["O", 0.9961, 0.3528, 0.8262], ["O", 0.4918, 0.0153, 0.5307], ["Ge", 0.8672, 0.8911, 0.3389], ["Ga", 0.779, 0.9469, 0.1187], ["O", 0.803, 0.8126, 0.062], ["O", 0.267, 0.0766, 0.5656], ["O", 0.1307, 0.1249, 0.7552], ["O", 0.3715, 0.3554, 0.2502], ["O", 0.8002, 0.3998, 0.5302], ["Ge", 0.298, 0.415, 0.7114], ["O", 0.6607, 0.1621, 0.4304], ["Ga", 0.6858, 0.1267, 0.9181], ["O", 0.5855, 0.8002, 0.9924], ["Ge", 0.9108, 0.0627, 0.5166], ["O", 0.5668, 0.0738, 0.9896], ["O", 0.4081, 0.8736, 0.6901], ["Ge", 0.6429, 0.7579, 0.3969], ["O", 0.9934, 0.8398, 0.3732], ["O", 0.6714, 0.0209, 0.2002], ["O", 0.3153, 0.2634, 0.7002], ["Ge", 0.5969, 0.3442, 0.9362], ["O", 0.4435, 0.6255, 0.0497], ["Ge", 0.2088, 0.1779, 0.6409], ["O", 0.0619, 0.195, 0.207], ["O", 0.9638, 0.9483, 0.8252], ["Ga", 0.8372, 0.3168, 0.8546], ["O", 0.4361, 0.4308, 0.7276], ["Ge", 0.9624, 0.605, 0.5714], ["O", 0.9981, 0.1279, 0.425], ["O", 0.2342, 0.6311, 0.4274], ["N", 0.3446, 0.8235, 0.9426], ["O", 0.4197, 0.2351, 0.4557], ["O", 0.2987, 0.8155, 0.2603], ["O", 0.003, 0.0285, 0.0395], ["Ga", 0.7076, 0.1456, 0.2873], ["Ga", 0.5714, 0.632, 0.5587], ["Ge", 0.4598, 0.7336, 0.9583], ["Ga", 0.3383, 0.9132, 0.8191], ["O", 0.93, 0.57, 0.4361], ["Ga", 0.4326, 0.1448, 0.9543], ["O", 0.2012, 0.3802, 0.3953], ["N", 0.6041, 0.7879, 0.5449], ["Ge", 0.1064, 0.1134, 0.0932], ["O", 0.6356, 0.5493, 0.6771], ["O", 0.0035, 0.9765, 0.5934], ["O", 0.4096, 0.0216, 0.3211], ["Ge", 0.7077, 0.7255, 0.0073], ["Ga", 0.0749, 0.9785, 0.7332], ["O", 0.6868, 0.0871, 0.771], ["O", 0.8206, 0.978, 0.448], ["Ge", 0.8694, 0.4405, 0.4127], ["O", 0.1362, 0.2107, 0.9891], ["O", 0.1932, 0.4409, 0.8043]]}, "structure_after_r2scan": {"lattice_angstrom": [[12.467, 0.422, 0.251], [0.422, 12.306, -0.118], [0.251, -0.118, 12.218]], "sites_fractional": [["N", 0.2262, 0.0314, 0.1322], ["O", 0.9248, 0.1755, 0.8758], ["N", 0.7201, 0.2701, 0.9495], ["O", 0.5722, 0.8222, 0.3044], ["N", 0.0329, 0.4897, 0.6213], ["O", 0.2579, 0.1866, 0.3351], ["O", 0.8319, 0.6027, 0.6574], ["Ge", 0.9609, 0.2078, 0.3072], ["O", 0.5796, 0.3912, 0.4359], ["O", 0.2599, 0.4712, 0.5939], ["O", 0.452, 0.9528, 0.1311], ["N", 0.7201, 0.6697, 0.8609], ["O", 0.7472, 0.3044, 0.7209], ["O", 0.8123, 0.4613, 0.8018], ["Ga", 0.276, 0.8325, 0.6196], ["O", 0.783, 0.7706, 0.3561], ["Ge", 0.9302, 0.0414, 0.9317], ["Ga", 0.4696, 0.2837, 0.7317], ["O", 0.4475, 0.5647, 0.5577], ["Ge", 0.4925, 0.8813, 0.5694], ["O", 0.8295, 0.1467, 0.5884], ["Ge", 0.3066, 0.3116, 0.3585], ["Ge", 0.6058, 0.591, 0.8135], ["Ga", 0.4459, 0.8851, 0.2667], ["Ge", 0.5624, 0.2589, 0.4694], ["O", 0.5876, 0.2078, 0.2158], ["Ga", 0.2796, 0.7764, 0.3937], ["O", 0.9716, 0.339, 0.3679], ["O", 0.8812, 0.9332, 0.2119], ["Ga", 0.3177, 0.1039, 0.2186], ["Ga", 0.1323, 0.411, 0.5275], ["Ga", 0.3266, 0.9445, 0.0461], ["O", 0.5772, 0.2379, 0.6187], ["O", 0.8362, 0.1893, 0.2567], ["Ge", 0.0446, 0.4717, 0.7668], ["O", 0.5189, 0.3905, 0.0556], ["Ga", 0.0416, 0.8345, 0.5072], ["O", 0.2076, 0.9167, 0.7354], ["N", 0.5002, 0.2482, 0.8704], ["O", 0.6739, 0.6056, 0.0852], ["Ge", 0.6417, 0.4855, 0.3467], ["O", 0.774, 0.4385, 0.3052], ["Ga", 0.3908, 0.0837, 0.463], ["N", 0.6407, 0.6091, 0.4208], ["O", 0.1275, 0.2798, 0.5912], ["Ga", 0.0644, 0.2248, 0.8641], ["O", 0.4855, 0.6691, 0.8263], ["O", 0.7993, 0.0253, 0.9847], ["O", 0.184, 0.8489, 0.4997], ["Ge", 0.3138, 0.6021, 0.5548], ["Ga", 0.5486, 0.5396, 0.0949], ["Ga", 0.7585, 0.4482, 0.658], ["Ga", 0.5055, 0.3304, 0.1914], ["O", 0.3817, 0.8324, 0.4961], ["O", 0.266, 0.691, 0.6597], ["O", 0.9786, 0.5889, 0.8357], ["O", 0.6003, 0.4742, 0.8898], ["Ge", 0.8418, 0.6011, 0.8056], ["O", 0.9931, 0.7306, 0.5938], ["O", 0.4143, 0.1705, 0.1123], ["Ga", 0.5431, 0.0727, 0.1393], ["Ge", 0.7132, 0.1787, 0.6684], ["O", 0.3509, 0.0406, 0.9108], ["O", 0.5647, 0.4695, 0.2315], ["O", 0.9909, 0.3528, 0.8252], ["O", 0.5023, 0.0169, 0.5364], ["Ge", 0.8717, 0.8725, 0.337], ["Ga", 0.7776, 0.9355, 0.1139], ["O", 0.7819, 0.8036, 0.0487], ["O", 0.277, 0.0791, 0.5638], ["O", 0.1276, 0.1325, 0.7466], ["O", 0.3785, 0.3688, 0.2577], ["O", 0.7988, 0.3962, 0.5256], ["Ge", 0.2907, 0.4181, 0.722], ["O", 0.6562, 0.1585, 0.4251], ["Ga", 0.693, 0.1222, 0.9184], ["O", 0.5633, 0.7938, 0.9934], ["Ge", 0.9103, 0.0551, 0.5068], ["O", 0.5756, 0.0723, 0.9893], ["O", 0.4121, 0.8761, 0.695], ["Ge", 0.6497, 0.7548, 0.4001], ["O", 0.0006, 0.8294, 0.3696], ["O", 0.6725, 0.0173, 0.198], ["O", 0.3146, 0.2661, 0.7033], ["Ge", 0.5895, 0.3403, 0.9338], ["O", 0.4336, 0.6227, 0.0523], ["Ge", 0.2152, 0.1835, 0.641], ["O", 0.0574, 0.1962, 0.2007], ["O", 0.9742, 0.9575, 0.8227], ["Ga", 0.8302, 0.3144, 0.8537], ["O", 0.4235, 0.43, 0.7447], ["Ge", 0.9511, 0.6034, 0.5699], ["O", 0.994, 0.1194, 0.4155], ["O", 0.2652, 0.6346, 0.4282], ["N", 0.3341, 0.8263, 0.9465], ["O", 0.4208, 0.2395, 0.4566], ["O", 0.3238, 0.8165, 0.2632], ["O", 0.0153, 0.029, 0.0391], ["Ga", 0.7067, 0.1405, 0.282], ["Ga", 0.5704, 0.6305, 0.5597], ["Ge", 0.4452, 0.7284, 0.9601], ["Ga", 0.3354, 0.9154, 0.8233], ["O", 0.9266, 0.5599, 0.4359], ["Ga", 0.4396, 0.1429, 0.9563], ["O", 0.2045, 0.4049, 0.3993], ["N", 0.6035, 0.782, 0.5486], ["Ge", 0.1121, 0.1133, 0.0903], ["O", 0.632, 0.5434, 0.6755], ["O", 0.0038, 0.9737, 0.5876], ["O", 0.4103, 0.0314, 0.3219], ["Ge", 0.6871, 0.7205, 0.0055], ["Ga", 0.0758, 0.9892, 0.7225], ["O", 0.6936, 0.0867, 0.7691], ["O", 0.8255, 0.9717, 0.4414], ["Ge", 0.8676, 0.4359, 0.408], ["O", 0.1386, 0.2053, 0.9836], ["O", 0.1787, 0.4442, 0.8098]]}, "notes_on_the_results": {"known_limit": "Against 12 measured cases on GaN and SiC, ten of this method's conduction edges were within about 0.8 eV, as often high as low. MgO's was about 3 eV too low, and that of an oxide of Al and Ti 1.5 eV too high. So a change in the barrier for electrons between insulators was no better than predicting none. "}, "run_times": ["r²SCAN and HSE06 on the channel's crystal in our DFT code (8 atoms): 8 s on 16 vCPUs (Intel Xeon).", "melt, quench and vibrations of the glass with PET-MAD, 6 runs (117 atoms): 1,190 to 2,198 s each on 4 vCPUs (AMD EPYC, Intel Xeon).", "r²SCAN relaxation of the glass in our DFT code, 6 runs (117 atoms): 355 to 1,028 s each on 16 vCPUs (Intel Xeon).", "levels of the glass in our DFT code, once with HSE06 and twice with dielectric-dependent PBE0, 6 runs (117 atoms): 495 to 1,225 s each on 16 vCPUs (Intel Xeon).", "melt and quench of the insulator on the channel with PET-MAD, 10 runs (291 atoms): 670 to 5,398 s each on 16 vCPUs (AMD EPYC, Intel Xeon).", "r²SCAN relaxation of the stack in our DFT code, 10 runs (387 atoms): 245 to 1,407 s each on 16 vCPUs (Intel Xeon)."]}